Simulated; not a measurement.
{"formula": "GeIrSe", "space_group": "P2_1", "property": "point defect", "of": {"defect": "Cl on Se's site", "site": ["Se", "2a", 0.3368, 0.2591, 0.9382]}, "method": {"name": "HSE06 supercell at one k-point, with the atoms held where r²SCAN left them after a search in PBEsol, and corrected for its size", "program": "VASP 6.6.1, with our DFT code for the band gap and the permittivities, and pydefect 0.10.1 for the correction"}, "notes": ["Charges from +1 to −1 were calculated, in a supercell of 72 atoms whose images lie 11.5 Å apart. There, at one mean-value k-point, away from Γ, VASP relaxed twelve defect structures with PBEsol, and then, with r²SCAN, the best at each charge that the defect held. A relaxation stops, often at its first step in the second functional, once it is predicted to gain under 4 meV more in the first or 8 meV in the second, and that gain is counted. One that runs out of steps may have up to 50 meV left. The size correction (after Kumagai and Oba) uses a static permittivity of 24 to 25 by axis. Of two sites it is on the one that is lowest at a charge of +1, by 0.30 eV in PBEsol. Its other charges were started only there, and on another site its levels may differ.", "Only the nearest neighbours are listed, so longer bonds may be left out.", "The remaining notes are on the crystal's structure and ground state.", "With spin–orbit coupling a gap in r²SCAN is usually too narrow, so it needn't be nearer the real one than the gap without."], "caution": "Some of these results are doubtful; see the notes after them.", "values": {"host_band_gap_eV": 1.35, "stable_charges": [1, 0, -1], "transition_levels": [{"charges": "+1/0", "above_valence_band_eV": 0.77, "below_conduction_band_eV": 0.58}, {"charges": "0/-1", "above_valence_band_eV": 0.89, "below_conduction_band_eV": 0.46}]}, "structure": {"cell": {"a": 6.167, "b": 6.13, "c": 6.267, "beta": 113.92}, "sites": [["Ge", "2a", 0.1481, 0, 0.1285], ["Ge", "2a", 0.345, 0.494, 0.4279], ["Ir", "2a", 0.2708, 0.139, 0.5432], ["Ir", "2a", 0.2771, 0.64, 0.0442], ["Se", "2a", 0.1539, 0.7529, 0.6243], ["Se", "2a", 0.3368, 0.2591, 0.9382]], "relaxed_in": "r²SCAN", "starting_structure": "a calculated one from the Alexandria database"}, "ground_state": {"method": "r²SCAN", "program": "our DFT code", "energy_above_hull_meV_per_atom": 43, "magnetic_order": "none"}, "notes_on_the_results": {"notes": ["VASP then ran HSE06 on three of the defect's structures and on the perfect cell, with the atoms held. Those are the states that were stable in r²SCAN or might become so, and the hybrid hasn't tested any other charge. The valence-band top is the perfect cell's highest level, moved by r²SCAN's step from its k-point to the true top, and the gap of 1.4 eV is HSE06's by our DFT code. These values leave out spin–orbit coupling, which narrows the ground state's gap by 0.14 eV.", "As the Fermi level rises through the gap, the defect's charge goes from +1 to 0, then −1. (+1/0) lies 0.77 eV above the valence-band top and 0.58 eV below the conduction-band bottom. (0/−1) lies 0.89 eV above the valence-band top and 0.46 eV below the conduction-band bottom.", "Counting from the valence-band top, the study from r²SCAN's energies, in the same gap, has (+1/0) at 0.74 eV; (0/−1) at 0.87 eV.", "At a charge of +1, it has 3 Ir at 2.42 to 2.52 Å and 1 Ge at 2.67 Å, where Se had 3 Ir at 2.45 to 2.49 Å and 1 Ge at 2.53 Å. At a charge of 0, with one unpaired electron and 65% of the atoms' spin on two Ir, it has 3 Ir at 2.53 to 2.56 Å and 1 Ge at 2.63 Å, where Se had 3 Ir at 2.45 to 2.49 Å and 1 Ge at 2.53 Å. At a charge of −1, it has 3 Ir at 2.53 to 2.74 Å and 1 Ge at 2.57 Å, where Se had 3 Ir at 2.45 to 2.49 Å and 1 Ge at 2.53 Å.", "The charge 0 is stable by only 0.06 eV, which is within this method's error, so it may not be stable at all.", "The remaining notes are on the crystal's structure and ground state.", "The crystal lies 43 meV per atom above another structure of this formula, one built by analogy with a form of IrGeAs, in space group P2_1/c.", "At its size, the gap in r²SCAN is typically 20 to 40% too narrow, by our tests, and can be under half the real one."], "on_the_method": {"known_error": "Twenty donors' levels were 0.13 eV from measured ones on average, but the eight deeper than 0.1 eV were 0.3 off and the worst 1.2."}}, "run_times": {"this_property": ["Our DFT code, r²SCAN single point (12 atoms, 48 k-points): 11 s on 4 vCPUs (AMD EPYC).", "Our DFT code, HSE06 single point with band energies (12 atoms, 72 k-points, bands at 7 k-points): 3.8 min on 16 vCPUs (AMD EPYC).", "Our DFT code, r²SCAN single point with band energies (12 atoms, 96 k-points, bands at 4 k-points): 20 s on 4 vCPUs (AMD EPYC).", "Our DFT code, r²SCAN DFPT Γ-point phonons, permittivity and Born charges with their ground state (12 atoms, 5×5×5 k-mesh, further k-points of its own for the field's response): 2.1 min on 16 vCPUs (AMD EPYC).", "pydefect, finite-size charge corrections, 13 runs: 2 to 3 s each on 4 vCPUs (AMD EPYC), summing to 34 s.", "Its runs, timed or not, include those on the perfect crystal, and the semilocal search for the defect's structures."]}}